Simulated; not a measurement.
{"material": "V₄As₃ on β-Ga₂O₃(100)", "family": "contacts to zinc oxide and gallium oxide", "design": {"semiconductor": "beta-Ga2O3", "face": "(100)", "contact": "V4As3"}, "name": "V₄As₃ on β-Ga₂O₃(100)", "semiconductor": "beta-Ga2O3", "semiconductor_face": "(100)", "contact": "V4As3", "contact_structure": "relaxed from COD 1527137", "contact_space_group": "C2/m", "spin": "none, so any magnetic order is left out", "terminating_element": null, "segregated_element": null, "method": "Periodic cells of alternating semiconductor and contact, each with two interfaces and its own orientation of the contact, which takes the strain. The learned potential PET-MAD chose each cell's endings and arrangement. The DFT code then relaxed all but the semiconductor's middle in r²SCAN (PAW, 480 eV). A barrier joins r²SCAN's Fermi level to the bulk's HSE06 band edges through the electrostatic potential in that middle. It and the interface energy are means of the cell's two interfaces. The interface energy is against the bulk semiconductor and the strained contact, whose strain energy is the learned potential's, at the chemical potentials given, which are in the middle of any range that is left free, and against the pure element for any added atoms. That with no reservoir has each cell at the potentials that favour it least, of those that the two crystals allow. A relaxation has settled once its forces are under 0.12 eV/Å and the next step promises under 0.03 eV, or once they are under 0.35 eV/Å and two steps have gained under 0.03 eV.", "check_against_measurements": {"summary": "This method failed its comparison with measurements on such contacts. Against published electron barriers of 28 contacts on ZnO and β-Ga₂O₃, it was 0.57 eV off (root mean square), and 0.28 eV too low on average. The difference between two contacts was 0.75 eV off, which is worse than the 0.25 eV of predicting none, as it makes barriers vary with the metal far more than measured ones do. Compounds and interface energies are unchecked. That comparison came before the search was made to favour stoichiometric faces, and a rerun of most of its cases was still worse than predicting none. The calculated gaps of ZnO and β-Ga₂O₃ are only 2.50 and 4.19 eV, against a measured 3.35 (as quoted in Allen's thesis, University of Canterbury, 2008) and 4.88 (as quoted by Mock et al., Physical Review B 96, 245205, 2017), so hole barriers are probably too low. So these values are this method's, and aren't known to be a real contact's.", "properties": {}}, "notes": ["arsenic's chemical potential is against its layers as r²SCAN relaxed them, which lie much further apart than in grey arsenic", "every interface is clean and at 0 K; the search lets the outer 3 to 4 Å of each crystal mix, which for a reactive metal can take up most or all of the contact, as that may be only 11 Å thick", "the search is short and can miss the lowest arrangement, and the barriers have no image lowering or band bending", "the k-mesh is shifted to leave out the zone's centre, so states at a band's very edge aren't sampled; a negative barrier means that the Fermi level lies in the band, and its size is rough", "in choosing the cells, any more or less O than a stoichiometric face has was priced at whichever end of the semiconductor's range of chemical potentials favours it least"], "caution": "Some of these results are doubtful; see the notes after them.", "electron_barrier_eV": 0.64, "hole_barrier_eV": 3.55, "hse06_band_gap_eV": 4.19, "interface_energy_J_per_m2": 1.68, "interface_energy_with_no_reservoir_J_per_m2": 1.78, "values_are": "means over the cells", "cells_without_a_result": 0, "barrier_standard_error_eV": 0.19, "barrier_standard_error_is": "from the 0.27 eV by which such a contact's cells usually scatter", "chemical_potentials_against_the_elements_eV": {"Ga": -2.61, "O": -1.74, "V": -0.47, "As": -0.63}, "cells": [{"contact_face": "(20-1)", "contact_strains_percent": [6.4, -3.8], "area_angstrom2": 70.6, "formula": "As36Ga64O96V46", "electron_barrier_eV": 0.64, "hole_barrier_eV": 3.54, "interface_energy_J_per_m2": 1.68, "k_mesh": [4, 4, 1], "largest_force_eV_per_angstrom": 0.112, "relaxation_settled": true, "thickest_mixed_layer_angstrom": 0.0, "contact_atoms": 82, "contact_atoms_over_3.6_angstrom_from_the_semiconductors": 66, "structure_from_the_learned_potential": {"lattice_angstrom": [[3.038, 5.808, 0.0], [-9.115, 5.808, 0.0], [2.433, 0.744, 42.977]], "species": ["V", "V", "V", "V", "V", "V", "V", "V", "As", "As", "As", "As", "V", "V", "As", "As", "O", "O", "O", "O", "O", "O", "O", "O", "Ga", "Ga", "Ga", "Ga", "Ga", "Ga", "Ga", "Ga", "O", "O", "O", "O", "O", "O", "O", "O", "Ga", "Ga", "Ga", "Ga", "Ga", "Ga", "Ga", "Ga", "O", "O", "O", "O", "O", "O", "O", "O", "O", "O", "O", "O", "O", "O", "O", "O", "Ga", "Ga", "Ga", "Ga", "Ga", "Ga", "Ga", "Ga", "O", "O", "O", "O", "O", "O", "O", "O", "Ga", "Ga", "Ga", "Ga", "Ga", "Ga", "Ga", "Ga", "O", "O", "O", "O", "O", "O", "O", "O", "O", "O", "O", "O", "O", "O", "O", "O", "Ga", "Ga", "Ga", "Ga", "Ga", "Ga", "Ga", "Ga", "O", "O", "O", "O", "O", "O", "O", "O", "Ga", "Ga", "Ga", "Ga", "Ga", "Ga", "Ga", "Ga", "O", "O", "O", "O", "O", "O", "O", "O", "O", "O", "O", "O", "O", "O", "O", "O", "Ga", "Ga", "Ga", "Ga", "Ga", "Ga", "Ga", "Ga", "O", "O", "O", "O", "O", "O", "O", "O", "Ga", "Ga", "Ga", "Ga", "Ga", "Ga", "Ga", "Ga", "O", "O", "O", "O", "O", "O", "O", "O", "As", "As", "V", "V", "As", "As", "As", "As", "V", "V", "V", "V", "V", "V", "V", "V", "V", "V", "As", "As", "As", "As", "V", "V", "As", "As", "V", "V", "As", "As", "V", "V", "As", "As", "As", "As", "V", "V", "V", "V", "V", "V", "V", "V", "V", "V", "As", "As", "As", "As", "V", "V", "As", "As", "V", "V", "As", "As", "V", "V", "As", "As", "As", "As", "V", "V"], "cartesian_positions_angstrom": [[-6.616, 6.622, -16.219], [-5.095, 9.518, -16.226], [-0.126, 0.196, -15.652], [1.392, 3.129, -15.619], [-1.243, 2.474, -15.049], [0.307, 5.441, -15.003], [-2.763, 8.566, -14.616], [-4.276, 5.663, -14.591], [-7.013, 5.005, -14.325], [-5.482, 7.89, -14.307], [-3.463, 3.409, -14.237], [-1.943, 6.322, -14.224], [-6.474, 10.116, -13.754], [-7.894, 7.22, -13.533], [1.855, 6.544, -13.386], [0.179, 3.638, -13.407], [-7.566, 7.37, -11.291], [-4.556, 9.979, -11.048], [-4.53, 7.459, -11.002], [-1.519, 7.506, -10.983], [-4.58, 4.219, -10.967], [-1.582, 4.245, -10.925], [-1.558, 1.71, -10.913], [1.601, 4.185, -10.912], [-0.05, 3.01, -10.806], [-6.031, 8.689, -10.745], [-3.028, 8.736, -10.709], [-3.075, 2.975, -10.688], [-7.589, 5.816, -10.157], [-1.531, 5.888, -10.054], [-4.558, 5.844, -10.052], [1.537, 5.859, -10.028], [-6.11, 5.885, -9.066], [0.053, 0.08, -9.06], [0.0, 5.856, -9.03], [-3.046, 5.891, -9.009], [0.02, 2.892, -8.907], [-6.073, 8.678, -8.87], [-3.045, 8.735, -8.831], [-3.055, 2.918, -8.809], [-1.497, 2.941, -7.836], [1.518, 2.939, -7.834], [-4.567, 8.748, -7.799], [-4.57, 2.946, -7.775], [-6.09, 5.773, -7.062], [-9.106, 5.773, -7.06], [0.005, 5.763, -7.053], [-3.037, 5.754, -7.047], [1.532, 4.566, -7.025], [-1.505, 4.555, -6.994], [-4.564, 10.372, -6.986], [-4.573, 4.578, -6.981], [-1.503, 1.344, -6.903], [-7.597, 7.16, -6.89], [-4.568, 7.15, -6.882], [-1.521, 7.145, -6.877], [-3.036, 5.961, -5.062], [0.01, 5.962, -5.067], [-6.083, 5.964, -5.062], [-0.003, 0.155, -5.065], [-3.038, 8.578, -4.931], [-3.038, 2.77, -4.931], [-6.076, 8.578, -4.931], [0.0, 2.77, -4.931], [-1.519, 7.369, -4.864], [-1.519, 1.561, -4.864], [-4.557, 7.369, -4.864], [-7.596, 7.369, -4.864], [-3.038, 4.38, -4.054], [0.0, 4.38, -4.054], [-6.076, 4.38, -4.054], [-6.076, 10.188, -4.054], [-1.519, 4.423, -3.02], [1.519, 4.423, -3.02], [-4.557, 4.423, -3.02], [-4.557, 10.231, -3.02], [-1.519, 7.234, -2.931], [-1.519, 1.426, -2.931], [-4.557, 7.234, -2.931], [-7.596, 7.234, -2.931], [0.0, 7.276, -1.897], [0.0, 1.469, -1.897], [-3.038, 7.276, -1.897], [-6.076, 7.276, -1.897], [-1.519, 4.288, -1.087], [1.519, 4.288, -1.087], [-4.557, 4.288, -1.087], [-4.557, 10.096, -1.087], [0.0, 3.079, -1.02], [-6.076, 8.886, -1.02], [-3.038, 3.079, -1.02], [-3.038, 8.886, -1.02], [0.0, 5.69, -0.913], [-6.076, 11.498, -0.913], [-3.038, 5.69, -0.913], [-6.076, 5.69, -0.913], [-1.519, 4.504, 0.913], [1.519, 4.504, 0.913], [-4.557, 4.504, 0.913], [-4.557, 10.312, 0.913], [-1.519, 7.116, 1.02], [-1.519, 1.308, 1.02], [-4.557, 7.116, 1.02], [-7.596, 7.116, 1.02], [0.0, 5.907, 1.087], [0.0, 0.099, 1.087], [-3.038, 5.907, 1.087], [-6.076, 5.907, 1.087], [-1.519, 2.918, 1.897], [1.519, 2.918, 1.897], [-4.557, 2.918, 1.897], [-4.557, 8.726, 1.897], [0.0, 2.961, 2.931], [-6.076, 8.769, 2.931], [-3.038, 2.961, 2.931], [-3.038, 8.769, 2.931], [0.0, 5.772, 3.02], [-6.076, 11.58, 3.02], [-3.038, 5.772, 3.02], [-6.076, 5.772, 3.02], [1.519, 5.814, 4.054], [-7.596, 5.814, 4.054], [-1.519, 5.814, 4.054], [-4.557, 5.814, 4.054], [0.0, 2.826, 4.864], [-6.076, 8.634, 4.864], [-3.038, 2.826, 4.864], [-3.038, 8.634, 4.864], [-7.596, 7.424, 4.931], [-4.557, 7.424, 4.931], [-1.519, 1.616, 4.931], [-1.519, 7.424, 4.931], [1.518, 4.234, 5.064], [-4.55, 10.038, 5.063], [-1.529, 4.233, 5.068], [-4.554, 4.231, 5.066], [0.003, 3.049, 6.878], [-6.065, 8.851, 6.884], [-3.036, 8.842, 6.89], [-3.054, 3.042, 6.904], [-6.061, 11.424, 6.986], [-6.07, 5.63, 6.989], [-0.014, 5.639, 6.998], [-3.051, 5.628, 7.027], [1.517, 4.44, 7.047], [-1.525, 4.432, 7.053], [-4.567, 4.422, 7.059], [-4.545, 10.229, 7.062], [0.014, 1.442, 7.777], [-6.065, 7.255, 7.8], [-3.036, 7.255, 7.835], [-0.021, 7.254, 7.838], [-1.501, 1.466, 8.81], [-7.587, 7.264, 8.832], [-4.559, 7.32, 8.871], [-1.539, 7.299, 8.909], [1.528, 4.3, 9.01], [-1.52, 4.338, 9.031], [-4.609, 4.302, 9.06], [-4.524, 10.112, 9.067], [-3.056, 4.338, 10.031], [-6.075, 10.159, 10.055], [0.013, 4.308, 10.054], [-6.082, 4.377, 10.157], [-1.483, 1.414, 10.689], [-7.607, 7.268, 10.71], [-4.605, 7.31, 10.746], [-1.47, 7.187, 10.808], [-3.122, 6.008, 10.925], [-3.0, 2.678, 10.913], [0.063, 5.95, 10.927], [0.024, 0.168, 10.967], [-0.0, 2.69, 10.983], [-6.102, 8.542, 11.002], [-6.079, 6.021, 11.047], [-3.064, 8.63, 11.292], [-1.668, 6.551, 13.41], [-3.36, 3.642, 13.384], [-2.73, 8.772, 13.528], [-4.122, 5.888, 13.738], [0.454, 3.866, 14.226], [-1.066, 0.97, 14.241], [-5.132, 8.1, 14.311], [-6.63, 5.182, 14.323], [-6.318, 10.338, 14.588], [-7.836, 7.43, 14.615], [-1.803, 4.743, 14.998], [-0.249, 7.717, 15.048], [-2.885, 7.057, 15.616], [-4.406, 4.188, 15.648], [-3.987, 9.373, 16.214], [-5.51, 6.474, 16.224], [0.476, 3.828, 16.726], [-1.072, 0.908, 16.738], [-2.178, 3.159, 16.872], [-0.676, 6.044, 16.842], [-7.721, 7.363, 16.952], [-6.189, 10.265, 16.938], [-3.01, 5.283, 17.853], [-1.482, 8.18, 17.83], [-5.482, 4.639, 17.862], [-3.955, 7.548, 17.85], [-7.676, 5.546, 18.611], [-6.153, 8.452, 18.607], [0.725, 3.568, 19.192], [-0.799, 0.661, 19.196], [-1.736, 2.916, 19.347], [-0.226, 5.817, 19.334], [-6.091, 6.633, 20.254], [-4.573, 9.535, 20.257], [-2.53, 5.038, 20.328], [-1.008, 7.942, 20.32], [-5.108, 4.38, 20.242], [-3.585, 7.283, 20.237], [0.78, 1.731, 20.819], [2.298, 4.632, 20.82], [-1.809, 1.11, 21.489], [-0.289, 4.016, 21.485], [-2.877, 3.393, 22.157], [-1.357, 6.3, 22.156], [-6.106, 6.551, 22.736], [-4.59, 9.456, 22.74], [-8.685, 5.894, 22.65], [-7.169, 8.797, 22.658], [-5.123, 4.297, 22.723], [-3.603, 7.203, 22.72], [-0.365, 2.208, 23.632], [1.162, 5.115, 23.645], [0.214, 7.363, 23.785], [-1.3, 4.462, 23.781], [-2.023, 8.286, 24.37], [-3.538, 5.384, 24.366], [-5.73, 6.289, 25.116], [-4.22, 9.19, 25.126], [-8.205, 5.648, 25.122], [-6.692, 8.556, 25.146], [-3.492, 3.564, 26.024], [-1.984, 6.471, 26.036], [0.081, 1.963, 26.107], [1.616, 4.884, 26.132], [0.468, 7.104, 26.252], [-1.029, 4.212, 26.243]]}, "structure_relaxed_in_r2scan": {"lattice_angstrom": [[3.038, 5.808, 0.0], [-9.115, 5.808, 0.0], [2.481, 0.804, 42.997]], "species": ["V", "V", "V", "V", "V", "V", "V", "V", "As", "As", "As", "As", "V", "V", "As", "As", "O", "O", "O", "O", "O", "O", "O", "O", "Ga", "Ga", "Ga", "Ga", "Ga", "Ga", "Ga", "Ga", "O", "O", "O", "O", "O", "O", "O", "O", "Ga", "Ga", "Ga", "Ga", "Ga", "Ga", "Ga", "Ga", "O", "O", "O", "O", "O", "O", "O", "O", "O", "O", "O", "O", "O", "O", "O", "O", "Ga", "Ga", "Ga", "Ga", "Ga", "Ga", "Ga", "Ga", "O", "O", "O", "O", "O", "O", "O", "O", "Ga", "Ga", "Ga", "Ga", "Ga", "Ga", "Ga", "Ga", "O", "O", "O", "O", "O", "O", "O", "O", "O", "O", "O", "O", "O", "O", "O", "O", "Ga", "Ga", "Ga", "Ga", "Ga", "Ga", "Ga", "Ga", "O", "O", "O", "O", "O", "O", "O", "O", "Ga", "Ga", "Ga", "Ga", "Ga", "Ga", "Ga", "Ga", "O", "O", "O", "O", "O", "O", "O", "O", "O", "O", "O", "O", "O", "O", "O", "O", "Ga", "Ga", "Ga", "Ga", "Ga", "Ga", "Ga", "Ga", "O", "O", "O", "O", "O", "O", "O", "O", "Ga", "Ga", "Ga", "Ga", "Ga", "Ga", "Ga", "Ga", "O", "O", "O", "O", "O", "O", "O", "O", "As", "As", "V", "V", "As", "As", "As", "As", "V", "V", "V", "V", "V", "V", "V", "V", "V", "V", "As", "As", "As", "As", "V", "V", "As", "As", "V", "V", "As", "As", "V", "V", "As", "As", "As", "As", "V", "V", "V", "V", "V", "V", "V", "V", "V", "V", "As", "As", "As", "As", "V", "V", "As", "As", "V", "V", "As", "As", "V", "V", "As", "As", "As", "As", "V", "V"], "cartesian_positions_angstrom": [[-6.719, 6.627, -16.272], [-5.227, 9.521, -16.249], [-0.167, 0.257, -15.71], [1.319, 3.11, -15.654], [-1.32, 2.497, -15.034], [0.253, 5.424, -15.004], [-2.904, 8.516, -14.536], [-4.372, 5.639, -14.524], [-7.041, 4.992, -14.419], [-5.503, 7.858, -14.375], [-3.538, 3.357, -14.208], [-1.987, 6.276, -14.218], [-6.462, 10.075, -13.843], [-7.911, 7.168, -13.625], [1.82, 6.525, -13.422], [0.156, 3.603, -13.401], [-7.536, 7.393, -11.187], [-4.542, 9.978, -10.97], [-4.522, 7.468, -10.955], [-1.521, 7.517, -10.932], [-4.576, 4.222, -10.929], [-1.58, 4.249, -10.883], [-1.55, 1.72, -10.869], [1.621, 4.19, -10.864], [-0.023, 3.009, -10.842], [-6.034, 8.694, -10.721], [-3.025, 8.746, -10.684], [-3.06, 2.976, -10.695], [-7.579, 5.83, -10.122], [-1.525, 5.889, -10.042], [-4.55, 5.849, -10.042], [1.549, 5.864, -10.032], [-6.091, 5.873, -9.018], [0.054, 0.078, -9.017], [0.01, 5.866, -9.004], [-3.042, 5.893, -8.976], [0.026, 2.906, -8.898], [-6.062, 8.678, -8.827], [-3.037, 8.74, -8.789], [-3.054, 2.932, -8.794], [-1.489, 2.945, -7.853], [1.516, 2.946, -7.836], [-4.561, 8.754, -7.78], [-4.557, 2.95, -7.765], [-6.082, 5.771, -7.06], [-9.105, 5.773, -7.062], [0.01, 5.76, -7.059], [-3.03, 5.748, -7.045], [1.533, 4.562, -6.98], [-1.5, 4.549, -6.964], [-4.559, 10.373, -6.94], [-4.564, 4.571, -6.93], [-1.503, 1.351, -6.878], [-7.596, 7.163, -6.864], [-4.561, 7.15, -6.85], [-1.516, 7.145, -6.85], [-3.031, 5.968, -5.033], [0.011, 5.969, -5.04], [-6.081, 5.973, -5.031], [-0.003, 0.163, -5.036], [-3.038, 8.578, -4.931], [-3.038, 2.77, -4.931], [-6.076, 8.578, -4.931], [0.0, 2.77, -4.931], [-1.519, 7.369, -4.864], [-1.519, 1.561, -4.864], [-4.557, 7.369, -4.864], [-7.596, 7.369, -4.864], [-3.038, 4.38, -4.054], [0.0, 4.38, -4.054], [-6.076, 4.38, -4.054], [-6.076, 10.188, -4.054], [-1.519, 4.423, -3.02], [1.519, 4.423, -3.02], [-4.557, 4.423, -3.02], [-4.557, 10.231, -3.02], [-1.519, 7.234, -2.931], [-1.519, 1.426, -2.931], [-4.557, 7.234, -2.931], [-7.596, 7.234, -2.931], [0.0, 7.276, -1.897], [0.0, 1.469, -1.897], [-3.038, 7.276, -1.897], [-6.076, 7.276, -1.897], [-1.519, 4.288, -1.087], [1.519, 4.288, -1.087], [-4.557, 4.288, -1.087], [-4.557, 10.096, -1.087], [0.0, 3.079, -1.02], [-6.076, 8.886, -1.02], [-3.038, 3.079, -1.02], [-3.038, 8.886, -1.02], [0.0, 5.69, -0.913], [-6.076, 11.498, -0.913], [-3.038, 5.69, -0.913], [-6.076, 5.69, -0.913], [-1.519, 4.504, 0.913], [1.519, 4.504, 0.913], [-4.557, 4.504, 0.913], [-4.557, 10.312, 0.913], [-1.519, 7.116, 1.02], [-1.519, 1.308, 1.02], [-4.557, 7.116, 1.02], [-7.596, 7.116, 1.02], [0.0, 5.907, 1.087], [0.0, 0.099, 1.087], [-3.038, 5.907, 1.087], [-6.076, 5.907, 1.087], [-1.519, 2.918, 1.897], [1.519, 2.918, 1.897], [-4.557, 2.918, 1.897], [-4.557, 8.726, 1.897], [0.0, 2.961, 2.931], [-6.076, 8.769, 2.931], [-3.038, 2.961, 2.931], [-3.038, 8.769, 2.931], [0.0, 5.772, 3.02], [-6.076, 11.58, 3.02], [-3.038, 5.772, 3.02], [-6.076, 5.772, 3.02], [1.519, 5.814, 4.054], [-7.596, 5.814, 4.054], [-1.519, 5.814, 4.054], [-4.557, 5.814, 4.054], [0.0, 2.826, 4.864], [-6.076, 8.634, 4.864], [-3.038, 2.826, 4.864], [-3.038, 8.634, 4.864], [-7.596, 7.424, 4.931], [-4.557, 7.424, 4.931], [-1.519, 1.616, 4.931], [-1.519, 7.424, 4.931], [1.512, 4.226, 5.034], [-4.553, 10.029, 5.032], [-1.531, 4.226, 5.041], [-4.555, 4.223, 5.037], [-0.004, 3.049, 6.85], [-6.073, 8.851, 6.85], [-3.039, 8.838, 6.864], [-3.056, 3.035, 6.878], [-6.07, 11.429, 6.93], [-6.076, 5.628, 6.94], [-0.02, 5.644, 6.965], [-3.053, 5.631, 6.981], [1.51, 4.445, 7.045], [-1.53, 4.433, 7.059], [-4.568, 4.42, 7.062], [-4.552, 10.23, 7.06], [-0.0, 1.434, 7.764], [-6.074, 7.246, 7.78], [-3.036, 7.246, 7.835], [-0.032, 7.248, 7.852], [-1.504, 1.452, 8.792], [-7.597, 7.26, 8.789], [-4.572, 7.32, 8.828], [-1.547, 7.285, 8.898], [1.523, 4.298, 8.976], [-1.531, 4.326, 9.004], [-4.613, 4.304, 9.017], [-4.544, 10.126, 9.019], [-3.069, 4.325, 10.031], [-6.085, 10.149, 10.044], [0.004, 4.3, 10.041], [-6.094, 4.359, 10.124], [-1.498, 1.406, 10.693], [-7.611, 7.252, 10.684], [-4.602, 7.303, 10.722], [-1.497, 7.179, 10.84], [-3.144, 5.997, 10.869], [-3.008, 2.661, 10.865], [0.061, 5.94, 10.88], [0.017, 0.161, 10.928], [-0.0, 2.673, 10.931], [-6.113, 8.53, 10.956], [-6.094, 6.019, 10.97], [-3.097, 8.601, 11.187], [-1.668, 6.56, 13.395], [-3.337, 3.634, 13.417], [-2.72, 8.8, 13.617], [-4.159, 5.896, 13.829], [0.472, 3.879, 14.21], [-1.016, 0.992, 14.202], [-5.127, 8.106, 14.368], [-6.625, 5.168, 14.41], [-6.259, 10.326, 14.515], [-7.726, 7.446, 14.528], [-1.77, 4.734, 14.995], [-0.196, 7.663, 15.028], [-2.838, 7.045, 15.646], [-4.386, 4.1, 15.704], [-3.91, 9.338, 16.262], [-5.41, 6.446, 16.246], [0.547, 3.86, 16.699], [-1.0, 0.918, 16.703], [-2.178, 3.142, 16.865], [-0.692, 6.041, 16.86], [-7.668, 7.367, 16.884], [-6.142, 10.263, 16.88], [-2.998, 5.263, 17.83], [-1.459, 8.19, 17.818], [-5.455, 4.639, 17.907], [-3.915, 7.531, 17.893], [-7.668, 5.562, 18.572], [-6.134, 8.467, 18.57], [0.743, 3.569, 19.188], [-0.783, 0.665, 19.194], [-1.718, 2.92, 19.362], [-0.208, 5.816, 19.356], [-6.12, 6.656, 20.239], [-4.604, 9.559, 20.243], [-2.502, 5.052, 20.318], [-0.978, 7.957, 20.315], [-5.193, 4.384, 20.316], [-3.66, 7.3, 20.313], [0.761, 1.747, 20.84], [2.278, 4.648, 20.841], [-1.8, 1.121, 21.497], [-0.28, 4.027, 21.492], [-2.841, 3.402, 22.149], [-1.32, 6.307, 22.149], [-6.002, 6.572, 22.672], [-4.495, 9.466, 22.676], [-8.692, 5.905, 22.671], [-7.178, 8.807, 22.674], [-5.074, 4.3, 22.75], [-3.553, 7.206, 22.745], [-0.362, 2.228, 23.628], [1.167, 5.141, 23.632], [0.215, 7.387, 23.8], [-1.296, 4.483, 23.796], [-2.022, 8.296, 24.417], [-3.526, 5.397, 24.416], [-5.737, 6.322, 25.083], [-4.238, 9.238, 25.096], [-8.194, 5.697, 25.159], [-6.692, 8.579, 25.17], [-3.529, 3.592, 26.104], [-2.009, 6.501, 26.108], [0.105, 2.012, 26.124], [1.654, 4.92, 26.128], [0.419, 7.104, 26.289], [-1.085, 4.225, 26.289]]}}, {"contact_face": "(20-1)", "contact_strains_percent": [6.4, -3.8], "area_angstrom2": 70.6, "formula": "As36Ga64O96V46", "electron_barrier_eV": 0.63, "hole_barrier_eV": 3.55, "interface_energy_J_per_m2": 1.67, "k_mesh": [4, 4, 1], "largest_force_eV_per_angstrom": 0.106, "relaxation_settled": true, "thickest_mixed_layer_angstrom": 0.0, "contact_atoms": 82, "contact_atoms_over_3.6_angstrom_from_the_semiconductors": 67, "structure_from_the_learned_potential": {"lattice_angstrom": [[3.038, 5.808, 0.0], [-9.115, 5.808, 0.0], [5.08, -0.825, 42.969]], "species": ["V", "V", "V", "V", "V", "V", "V", "V", "As", "As", "As", "As", "V", "V", "As", "As", "O", "O", "O", "O", "O", "O", "O", "O", "Ga", "Ga", "Ga", "Ga", "Ga", "Ga", "Ga", "Ga", "O", "O", "O", "O", "O", "O", "O", "O", "Ga", "Ga", "Ga", "Ga", "Ga", "Ga", "Ga", "Ga", "O", "O", "O", "O", "O", "O", "O", "O", "O", "O", "O", "O", "O", "O", "O", "O", "Ga", "Ga", "Ga", "Ga", "Ga", "Ga", "Ga", "Ga", "O", "O", "O", "O", "O", "O", "O", "O", "Ga", "Ga", "Ga", "Ga", "Ga", "Ga", "Ga", "Ga", "O", "O", "O", "O", "O", "O", "O", "O", "O", "O", "O", "O", "O", "O", "O", "O", "Ga", "Ga", "Ga", "Ga", "Ga", "Ga", "Ga", "Ga", "O", "O", "O", "O", "O", "O", "O", "O", "Ga", "Ga", "Ga", "Ga", "Ga", "Ga", "Ga", "Ga", "O", "O", "O", "O", "O", "O", "O", "O", "O", "O", "O", "O", "O", "O", "O", "O", "Ga", "Ga", "Ga", "Ga", "Ga", "Ga", "Ga", "Ga", "O", "O", "O", "O", "O", "O", "O", "O", "Ga", "Ga", "Ga", "Ga", "Ga", "Ga", "Ga", "Ga", "O", "O", "O", "O", "O", "O", "O", "O", "As", "As", "V", "V", "As", "As", "As", "As", "V", "V", "V", "V", "V", "V", "V", "V", "As", "As", "V", "V", "As", "As", "V", "V", "As", "As", "V", "V", "As", "As", "V", "V", "As", "As", "As", "As", "V", "V", "V", "V", "V", "V", "V", "V", "As", "As", "V", "V", "As", "As", "V", "V", "As", "As", "V", "V", "As", "As", "V", "V", "As", "As", "As", "As", "V", "V"], "cartesian_positions_angstrom": [[-0.904, 2.168, -16.217], [0.618, 5.066, -16.205], [-8.911, 5.687, -15.643], [-7.394, 8.557, -15.615], [-4.748, 9.209, -15.049], [-6.301, 6.238, -14.996], [-3.229, 3.115, -14.612], [-1.703, 6.024, -14.582], [1.021, 6.682, -14.312], [-0.521, 3.785, -14.296], [-2.532, 8.273, -14.236], [-4.046, 5.36, -14.218], [0.499, 1.573, -13.723], [1.884, 4.459, -13.536], [-7.858, 5.134, -13.385], [-6.172, 8.049, -13.411], [1.514, 4.316, -11.272], [-1.526, 1.71, -11.058], [-1.495, 7.472, -10.984], [-1.539, 4.228, -10.977], [-4.495, 7.448, -10.946], [-4.556, 4.185, -10.952], [-7.69, 7.496, -10.97], [-4.514, 9.982, -10.877], [-6.031, 8.69, -10.811], [-0.047, 2.99, -10.743], [-3.049, 2.95, -10.705], [-3.003, 8.712, -10.683], [1.517, 5.88, -10.153], [-4.543, 5.817, -10.052], [-1.513, 5.856, -10.051], [-7.611, 5.846, -10.028], [0.038, 5.829, -9.063], [-0.048, 0.045, -9.054], [-6.074, 5.892, -9.03], [-3.026, 5.843, -9.01], [-6.104, 8.74, -8.909], [0.003, 2.944, -8.869], [-3.031, 2.889, -8.826], [-3.021, 8.702, -8.805], [-4.582, 8.747, -7.839], [1.523, 2.945, -7.821], [-1.506, 2.947, -7.8], [-4.546, 2.943, -7.772], [0.012, 5.759, -7.057], [3.028, 5.762, -7.055], [-6.081, 5.763, -7.052], [-3.034, 5.766, -7.046], [-4.571, 10.375, -7.021], [-1.507, 4.565, -6.979], [1.522, 4.552, -6.97], [-4.555, 4.571, -6.972], [-7.603, 7.154, -6.902], [-4.572, 7.159, -6.892], [-1.511, 1.342, -6.89], [-1.504, 7.139, -6.88], [-3.04, 5.967, -5.061], [0.008, 5.965, -5.06], [-6.085, 5.962, -5.066], [0.005, 0.156, -5.063], [-3.038, 8.578, -4.931], [-3.038, 2.77, -4.931], [-6.076, 8.578, -4.931], [0.0, 2.77, -4.931], [-1.519, 7.369, -4.864], [-1.519, 1.561, -4.864], [-4.557, 7.369, -4.864], [-7.596, 7.369, -4.864], [-3.038, 4.38, -4.054], [0.0, 4.38, -4.054], [-6.076, 4.38, -4.054], [-6.076, 10.188, -4.054], [-1.519, 4.423, -3.02], [1.519, 4.423, -3.02], [-4.557, 4.423, -3.02], [-4.557, 10.231, -3.02], [-1.519, 7.234, -2.931], [-1.519, 1.426, -2.931], [-4.557, 7.234, -2.931], [-7.596, 7.234, -2.931], [0.0, 7.276, -1.897], [0.0, 1.469, -1.897], [-3.038, 7.276, -1.897], [-6.076, 7.276, -1.897], [-1.519, 4.288, -1.087], [1.519, 4.288, -1.087], [-4.557, 4.288, -1.087], [-4.557, 10.096, -1.087], [0.0, 3.079, -1.02], [-6.076, 8.886, -1.02], [-3.038, 3.079, -1.02], [-3.038, 8.886, -1.02], [0.0, 5.69, -0.913], [-6.076, 11.498, -0.913], [-3.038, 5.69, -0.913], [-6.076, 5.69, -0.913], [-1.519, 4.504, 0.913], [1.519, 4.504, 0.913], [-4.557, 4.504, 0.913], [-4.557, 10.312, 0.913], [-1.519, 7.116, 1.02], [-1.519, 1.308, 1.02], [-4.557, 7.116, 1.02], [-7.596, 7.116, 1.02], [0.0, 5.907, 1.087], [0.0, 0.099, 1.087], [-3.038, 5.907, 1.087], [-6.076, 5.907, 1.087], [-1.519, 2.918, 1.897], [1.519, 2.918, 1.897], [-4.557, 2.918, 1.897], [-4.557, 8.726, 1.897], [0.0, 2.961, 2.931], [-6.076, 8.769, 2.931], [-3.038, 2.961, 2.931], [-3.038, 8.769, 2.931], [0.0, 5.772, 3.02], [-6.076, 11.58, 3.02], [-3.038, 5.772, 3.02], [-6.076, 5.772, 3.02], [1.519, 5.814, 4.054], [-7.596, 5.814, 4.054], [-1.519, 5.814, 4.054], [-4.557, 5.814, 4.054], [0.0, 2.826, 4.864], [-6.076, 8.634, 4.864], [-3.038, 2.826, 4.864], [-3.038, 8.634, 4.864], [-7.596, 7.424, 4.931], [-4.557, 7.424, 4.931], [-1.519, 1.616, 4.931], [-1.519, 7.424, 4.931], [1.528, 4.232, 5.067], [-4.562, 10.039, 5.064], [-1.516, 4.228, 5.062], [-4.564, 4.23, 5.061], [-3.053, 3.054, 6.882], [-3.046, 8.852, 6.891], [0.014, 3.036, 6.892], [-6.067, 8.848, 6.904], [-0.003, 5.623, 6.975], [-6.078, 5.642, 6.972], [-3.05, 5.629, 6.982], [-6.063, 11.435, 7.022], [-1.525, 4.428, 7.046], [1.522, 4.431, 7.051], [-4.547, 10.24, 7.055], [-4.571, 4.436, 7.058], [-0.01, 7.252, 7.775], [-3.048, 7.248, 7.801], [-6.078, 7.249, 7.823], [0.025, 1.448, 7.838], [-1.535, 1.489, 8.807], [-1.525, 7.303, 8.829], [-4.558, 7.245, 8.868], [-7.569, 7.26, 8.906], [-1.532, 4.347, 9.011], [1.516, 4.302, 9.029], [-4.506, 10.149, 9.056], [-4.595, 4.361, 9.066], [-6.06, 10.16, 10.026], [-3.043, 4.339, 10.055], [-0.014, 4.379, 10.053], [-6.073, 4.312, 10.159], [-1.554, 1.484, 10.686], [-1.508, 7.244, 10.708], [-4.512, 7.204, 10.744], [-7.643, 7.321, 10.806], [-0.039, 0.213, 10.882], [-5.989, 8.502, 10.95], [-0.062, 2.747, 10.947], [0.002, 6.009, 10.956], [-3.014, 5.966, 10.98], [-3.063, 2.722, 10.987], [-3.036, 8.484, 11.065], [-6.058, 5.874, 11.279], [-7.457, 7.95, 13.408], [-5.774, 10.863, 13.379], [-6.4, 5.732, 13.526], [-5.004, 8.62, 13.729], [-0.468, 4.831, 14.223], [-1.989, 1.916, 14.24], [-3.999, 6.403, 14.305], [-2.5, 9.322, 14.322], [-2.812, 4.169, 14.582], [-1.296, 7.075, 14.61], [1.789, 3.952, 14.994], [0.236, 0.983, 15.043], [-6.237, 7.448, 15.612], [-4.72, 10.323, 15.642], [-5.136, 5.13, 16.215], [-3.615, 8.028, 16.224], [0.664, 2.65, 16.836], [2.166, 5.536, 16.864], [-1.971, 1.981, 16.741], [-0.476, 4.872, 16.73], [-2.933, 4.24, 16.935], [-1.404, 7.142, 16.949], [-7.649, 6.324, 17.826], [-6.122, 9.222, 17.848], [-5.178, 6.953, 17.847], [-3.651, 9.862, 17.856], [-2.977, 6.057, 18.602], [-4.492, 3.155, 18.606], [-2.255, 2.233, 19.194], [-0.741, 5.135, 19.192], [0.208, 2.884, 19.325], [1.72, 5.786, 19.339], [-4.555, 4.972, 20.253], [-3.035, 7.874, 20.253], [-8.121, 6.566, 20.314], [-6.6, 9.47, 20.321], [-5.536, 7.227, 20.235], [-4.015, 10.13, 20.237], [-2.31, 4.068, 20.819], [-0.788, 6.974, 20.819], [0.28, 4.688, 21.483], [-1.239, 1.784, 21.483], [-7.766, 8.207, 22.152], [-6.244, 11.113, 22.152], [-1.958, 5.71, 22.648], [-3.475, 2.806, 22.655], [-4.536, 5.054, 22.738], [-3.015, 7.956, 22.74], [-5.52, 7.306, 22.718], [-4.001, 10.208, 22.719], [-1.166, 3.587, 23.626], [0.345, 6.489, 23.641], [1.292, 4.238, 23.779], [-0.232, 1.331, 23.778], [-5.582, 9.127, 24.367], [-7.105, 6.222, 24.362], [-4.914, 5.317, 25.117], [-3.386, 8.227, 25.126], [-2.443, 5.96, 25.12], [-3.952, 3.05, 25.144], [-7.149, 8.038, 26.02], [-5.617, 10.94, 26.035], [-1.607, 3.835, 26.099], [-0.107, 6.716, 26.127], [1.053, 4.503, 26.251], [-0.495, 1.586, 26.238]]}, "structure_relaxed_in_r2scan": {"lattice_angstrom": [[3.038, 5.808, 0.0], [-9.115, 5.808, 0.0], [5.019, -0.896, 42.988]], "species": ["V", "V", "V", "V", "V", "V", "V", "V", "As", "As", "As", "As", "V", "V", "As", "As", "O", "O", "O", "O", "O", "O", "O", "O", "Ga", "Ga", "Ga", "Ga", "Ga", "Ga", "Ga", "Ga", "O", "O", "O", "O", "O", "O", "O", "O", "Ga", "Ga", "Ga", "Ga", "Ga", "Ga", "Ga", "Ga", "O", "O", "O", "O", "O", "O", "O", "O", "O", "O", "O", "O", "O", "O", "O", "O", "Ga", "Ga", "Ga", "Ga", "Ga", "Ga", "Ga", "Ga", "O", "O", "O", "O", "O", "O", "O", "O", "Ga", "Ga", "Ga", "Ga", "Ga", "Ga", "Ga", "Ga", "O", "O", "O", "O", "O", "O", "O", "O", "O", "O", "O", "O", "O", "O", "O", "O", "Ga", "Ga", "Ga", "Ga", "Ga", "Ga", "Ga", "Ga", "O", "O", "O", "O", "O", "O", "O", "O", "Ga", "Ga", "Ga", "Ga", "Ga", "Ga", "Ga", "Ga", "O", "O", "O", "O", "O", "O", "O", "O", "O", "O", "O", "O", "O", "O", "O", "O", "Ga", "Ga", "Ga", "Ga", "Ga", "Ga", "Ga", "Ga", "O", "O", "O", "O", "O", "O", "O", "O", "Ga", "Ga", "Ga", "Ga", "Ga", "Ga", "Ga", "Ga", "O", "O", "O", "O", "O", "O", "O", "O", "As", "As", "V", "V", "As", "As", "As", "As", "V", "V", "V", "V", "V", "V", "V", "V", "As", "As", "V", "V", "As", "As", "V", "V", "As", "As", "V", "V", "As", "As", "V", "V", "As", "As", "As", "As", "V", "V", "V", "V", "V", "V", "V", "V", "As", "As", "V", "V", "As", "As", "V", "V", "As", "As", "V", "V", "As", "As", "V", "V", "As", "As", "As", "As", "V", "V"], "cartesian_positions_angstrom": [[-0.778, 2.17, -16.259], [0.732, 5.06, -16.262], [-8.861, 5.639, -15.704], [-7.322, 8.565, -15.65], [-4.671, 9.192, -15.033], [-6.249, 6.261, -14.996], [-3.091, 3.169, -14.535], [-1.617, 6.047, -14.514], [1.059, 6.705, -14.415], [-0.495, 3.817, -14.373], [-2.455, 8.328, -14.209], [-4.004, 5.41, -14.211], [0.499, 1.618, -13.81], [1.902, 4.516, -13.642], [-7.821, 5.153, -13.418], [-6.142, 8.094, -13.402], [1.476, 4.29, -11.157], [-1.542, 1.714, -10.981], [-1.503, 7.468, -10.946], [-1.554, 4.22, -10.934], [-4.496, 7.444, -10.9], [-4.558, 4.173, -10.906], [-7.708, 7.494, -10.923], [-4.525, 9.973, -10.836], [-6.057, 8.691, -10.842], [-0.045, 2.991, -10.72], [-3.056, 2.939, -10.679], [-3.018, 8.71, -10.69], [1.503, 5.87, -10.118], [-4.554, 5.814, -10.041], [-1.527, 5.851, -10.042], [-7.626, 5.843, -10.034], [0.013, 5.844, -9.015], [-0.051, 0.046, -9.014], [-6.089, 5.877, -9.003], [-3.036, 5.836, -8.977], [-6.11, 8.732, -8.898], [-0.011, 2.953, -8.825], [-3.041, 2.9, -8.784], [-3.024, 8.701, -8.79], [-4.591, 8.748, -7.854], [1.523, 2.945, -7.825], [-1.516, 2.95, -7.78], [-4.561, 2.947, -7.762], [0.004, 5.752, -7.055], [3.025, 5.754, -7.059], [-6.09, 5.76, -7.056], [-3.043, 5.764, -7.042], [-4.576, 10.362, -6.983], [-1.518, 4.56, -6.925], [1.516, 4.545, -6.939], [-4.566, 4.567, -6.928], [-7.605, 7.154, -6.874], [-4.576, 7.161, -6.87], [-1.517, 1.338, -6.858], [-1.514, 7.141, -6.849], [-3.046, 5.974, -5.031], [0.005, 5.972, -5.031], [-6.088, 5.969, -5.038], [0.003, 0.161, -5.037], [-3.038, 8.578, -4.931], [-3.038, 2.77, -4.931], [-6.076, 8.578, -4.931], [0.0, 2.77, -4.931], [-1.519, 7.369, -4.864], [-1.519, 1.561, -4.864], [-4.557, 7.369, -4.864], [-7.596, 7.369, -4.864], [-3.038, 4.38, -4.054], [0.0, 4.38, -4.054], [-6.076, 4.38, -4.054], [-6.076, 10.188, -4.054], [-1.519, 4.423, -3.02], [1.519, 4.423, -3.02], [-4.557, 4.423, -3.02], [-4.557, 10.231, -3.02], [-1.519, 7.234, -2.931], [-1.519, 1.426, -2.931], [-4.557, 7.234, -2.931], [-7.596, 7.234, -2.931], [0.0, 7.276, -1.897], [0.0, 1.469, -1.897], [-3.038, 7.276, -1.897], [-6.076, 7.276, -1.897], [-1.519, 4.288, -1.087], [1.519, 4.288, -1.087], [-4.557, 4.288, -1.087], [-4.557, 10.096, -1.087], [0.0, 3.079, -1.02], [-6.076, 8.886, -1.02], [-3.038, 3.079, -1.02], [-3.038, 8.886, -1.02], [0.0, 5.69, -0.913], [-6.076, 11.498, -0.913], [-3.038, 5.69, -0.913], [-6.076, 5.69, -0.913], [-1.519, 4.504, 0.913], [1.519, 4.504, 0.913], [-4.557, 4.504, 0.913], [-4.557, 10.312, 0.913], [-1.519, 7.116, 1.02], [-1.519, 1.308, 1.02], [-4.557, 7.116, 1.02], [-7.596, 7.116, 1.02], [0.0, 5.907, 1.087], [0.0, 0.099, 1.087], [-3.038, 5.907, 1.087], [-6.076, 5.907, 1.087], [-1.519, 2.918, 1.897], [1.519, 2.918, 1.897], [-4.557, 2.918, 1.897], [-4.557, 8.726, 1.897], [0.0, 2.961, 2.931], [-6.076, 8.769, 2.931], [-3.038, 2.961, 2.931], [-3.038, 8.769, 2.931], [0.0, 5.772, 3.02], [-6.076, 11.58, 3.02], [-3.038, 5.772, 3.02], [-6.076, 5.772, 3.02], [1.519, 5.814, 4.054], [-7.596, 5.814, 4.054], [-1.519, 5.814, 4.054], [-4.557, 5.814, 4.054], [0.0, 2.826, 4.864], [-6.076, 8.634, 4.864], [-3.038, 2.826, 4.864], [-3.038, 8.634, 4.864], [-7.596, 7.424, 4.931], [-4.557, 7.424, 4.931], [-1.519, 1.616, 4.931], [-1.519, 7.424, 4.931], [1.531, 4.225, 5.038], [-4.559, 10.033, 5.037], [-1.51, 4.22, 5.03], [-4.561, 4.223, 5.03], [-3.042, 3.054, 6.849], [-3.039, 8.857, 6.858], [0.019, 3.035, 6.869], [-6.066, 8.85, 6.874], [0.009, 5.629, 6.927], [-6.072, 5.651, 6.937], [-3.037, 5.635, 6.925], [-6.056, 11.45, 6.981], [-1.512, 4.432, 7.041], [1.533, 4.436, 7.055], [-4.542, 10.25, 7.057], [-4.56, 4.444, 7.055], [0.006, 7.248, 7.763], [-3.038, 7.245, 7.779], [-6.078, 7.251, 7.824], [0.035, 1.447, 7.853], [-1.53, 1.496, 8.79], [-1.514, 7.297, 8.784], [-4.543, 7.242, 8.823], [-7.561, 7.273, 8.896], [-1.519, 4.361, 8.976], [1.532, 4.324, 9.001], [-4.5, 10.156, 9.013], [-4.568, 4.353, 9.015], [-6.043, 10.169, 10.028], [-3.028, 4.347, 10.04], [-0.001, 4.384, 10.04], [-6.056, 4.329, 10.12], [-1.537, 1.489, 10.691], [-1.5, 7.258, 10.679], [-4.509, 7.208, 10.718], [-7.613, 7.324, 10.84], [-0.028, 0.228, 10.837], [-5.963, 8.513, 10.902], [-0.058, 2.756, 10.901], [0.004, 6.024, 10.907], [-3.0, 5.977, 10.932], [-3.054, 2.73, 10.946], [-3.014, 8.485, 10.984], [-6.021, 5.907, 11.163], [-7.471, 7.938, 13.396], [-5.795, 10.873, 13.412], [-6.409, 5.703, 13.622], [-4.99, 8.604, 13.809], [-0.491, 4.813, 14.205], [-2.039, 1.894, 14.2], [-4.004, 6.401, 14.361], [-2.514, 9.329, 14.405], [-2.877, 4.175, 14.506], [-1.404, 7.055, 14.525], [1.753, 3.961, 14.99], [0.176, 1.03, 15.028], [-6.288, 7.461, 15.642], [-4.746, 10.394, 15.697], [-5.221, 5.162, 16.254], [-3.717, 8.052, 16.246], [0.678, 2.651, 16.858], [2.163, 5.549, 16.863], [-2.056, 1.963, 16.699], [-0.559, 4.834, 16.695], [-2.988, 4.237, 16.872], [-1.462, 7.132, 16.881], [-7.67, 6.309, 17.814], [-6.129, 9.235, 17.825], [-5.214, 6.967, 17.888], [-3.673, 9.862, 17.901], [-2.996, 6.032, 18.566], [-4.499, 3.132, 18.565], [-2.268, 2.22, 19.188], [-0.758, 5.122, 19.185], [0.195, 2.877, 19.352], [1.702, 5.772, 19.359], [-4.526, 4.94, 20.236], [-3.007, 7.844, 20.236], [-8.149, 6.542, 20.31], [-6.626, 9.448, 20.312], [-5.465, 7.202, 20.309], [-3.937, 10.113, 20.31], [-2.294, 4.042, 20.835], [-0.772, 6.946, 20.836], [0.268, 4.666, 21.49], [-1.252, 1.762, 21.49], [-7.808, 8.193, 22.144], [-6.286, 11.097, 22.144], [-1.953, 5.691, 22.667], [-3.469, 2.788, 22.669], [-4.642, 5.026, 22.668], [-3.114, 7.937, 22.669], [-5.573, 7.295, 22.742], [-4.054, 10.199, 22.743], [-1.169, 3.56, 23.622], [0.339, 6.454, 23.629], [1.292, 4.209, 23.795], [-0.236, 1.304, 23.791], [-5.586, 9.106, 24.413], [-7.12, 6.2, 24.413], [-4.911, 5.272, 25.077], [-3.37, 8.168, 25.09], [-2.455, 5.899, 25.154], [-3.951, 3.018, 25.166], [-7.124, 8.007, 26.097], [-5.593, 10.9, 26.107], [-1.634, 3.777, 26.119], [-0.15, 6.676, 26.124], [1.095, 4.5, 26.287], [-0.454, 1.555, 26.28]]}}], "notes_on_the_results": {"notes": ["the search could add or remove atoms at the chemical potentials given, as if from a reservoir, and the interface energy includes what that gained; had the two crystals been their only source, with pure elements left over, the same cells would give 1.78 J/m², or less if those elements reacted in turn", "the valence edge is the highest level on the k-mesh, without spin–orbit coupling, so the gap and the hole barrier may be a little over this method's converged values"]}, "run_times": ["structure search with the learned potential PET-MAD, 2 runs (242 atoms): 1,247 to 1,343 s each on 16 vCPUs (AMD EPYC).", "r²SCAN relaxation, 2 runs (242 atoms): 520 to 855 s each on 16 vCPUs (AMD EPYC, Intel Xeon).", "r²SCAN single point (242 atoms): 733 s on 60 vCPUs (AMD EPYC).", "r²SCAN single point (242 atoms): 257 s on 60 vCPUs (AMD EPYC)."]}